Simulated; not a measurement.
{"formula": "MgAu3Zn2", "space_group": "Cmmm", "property": "optical response and colour of a metal", "method": {"name": "r²SCAN", "program": "dft", "known_error": "In our tests on 21 metals, its reflectance near 633 nm missed the measured one by 4 percentage points in the median, but by 19 to 28 in copper, TiN and AuAl₂, and in an earlier test by 38 in VN."}, "notes": ["The spectrum is that of independent particles, without local fields or spin–orbit coupling. The free electrons' damping isn't calculated, but taken as 0.1 eV. The transitions between bands are smeared by 0.1 eV, and their lifetimes, which would smooth peaks and dips, are left out.", "A reflectance is a flat surface's at normal incidence, and the colour is that of its mirror reflection in daylight. They and ε are means over polarisations. The film is free-standing and has that mean ε, and the sunlight is AM1.5G. The sphere is far smaller than the wavelength, and a value for a range is a mean over photon energy. The dip is the lowest clear local minimum from 390 to 750 nm, and its place is only rough.", "r²SCAN puts the filled d bands of Au too high, so any transitions from them begin too low, in a true metal by some tenths of an eV.", "The lowest plasmon is taken as the first energy at which ε₁ rises through zero with an ε₂ under 2, or under 5 if that zero is sharp."], "values": {"unscreened_plasma_energy_of_free_electrons_eV": 7.89, "least_unscreened_plasma_energy_over_polarisations_eV": 7.62, "polarisation_of_plasmon_and_onset": "none, as they are those of the mean ε", "lowest_plasmon_eV": null, "interband_onset_eV": null, "reflectance_percent": {"450 nm": 81, "550 nm": 75, "633 nm": 71, "650 nm": 71}, "permittivity_at_633_nm": {"ε1": -16, "ε2": 21}, "dip_in_reflectance": {"wavelength_nm": 650, "reflectance_percent": 71}, "interband_ε2": {"0.5 eV": 100, "0.75 eV": 35, "1 eV": 23, "1.25 eV": 23, "1.5 eV": 18, "2 eV": 21, "3 eV": 5.1, "5 eV": 3.5}, "plasmonic_quality_−ε1/ε2_at_633_nm": 0.75, "colour_CIELAB": {"L*": 89, "a*": -1, "b*": -5, "C*": 5}, "sunlight_absorbed_by_an_opaque_piece_percent": 19, "daylight_through_a_10_nm_film_percent": 17, "width_of_hyperbolic_range_eV": 0.0, "absorption_of_a_small_sphere_in_water_um2_per_um3": {"400 to 700 nm": 9.8, "700 to 1350 nm": 2.5}, "mean_interband_ε2_from_800_to_2500_nm": 32}, "structure": {"cell": {"a": 4.532, "b": 13.562, "c": 6.322}, "sites": [["Mg", "4i", 0, 0.1665, 0], ["Au", "4k", 0, 0, 0.2615], ["Au", "8n", 0, 0.3385, 0.2556], ["Zn", "2b", 0.5, 0, 0], ["Zn", "2c", 0.5, 0, 0.5], ["Zn", "4j", 0, 0.173, 0.5]], "relaxed_in": "r²SCAN", "starting_structure": "a calculated one from the Alexandria database"}, "ground_state": {"method": "r²SCAN", "program": "dft", "energy_above_hull_meV_per_atom": 8, "magnetic_order": "none"}, "notes_on_the_results": {"notes": ["The free electrons' plasma energy is 7.89 eV (8.3 along a, 7.6 along b and 7.8 along c). The mean ε₁ first rises through zero at 7.18 eV, but with an ε₂ of 2.9 that is too damped to count as a plasmon. With such a loss a zero counts only if its width is under a fifth of its energy, and this one's width is more than that energy. The mean ε has no plasmon up to 22 eV.", "Up to 8 eV, the mean ε₂ of the transitions between bands has a local peak of 3.5 at 5.0 eV. It is already over 1 at 0.3 eV, the lowest energy that is looked at, so no onset is given.", "Between 0.5 and 5 eV, a small sphere of it in water absorbs with its most prominent peak at 4.20 eV, where its cross-section for each volume is 157 μm² per μm³ and ε is −3.5 + 2.8i for the polarisation that absorbs most. The sphere's plasmon needs ε₁ near −3.5 and a small ε₂.", "From 6.99 eV to 7.31 eV, ε₁ is negative for one polarisation and positive for another. But to count as hyperbolic it has to be larger in size than ε₂ in both, and no such range is 0.05 eV wide. Within that stretch it comes nearest at 7.13 eV, where ε is −0.06 + 3.0i along a, −0.07 + 2.9i along b and 0.06 + 2.9i along c."]}, "run_times": {"this_property": ["r²SCAN single point with independent-particle optics (12 atoms, 320 k-points, 80-point k-mesh for the optics, 153 bands, k·p interpolation between the k-points): 1.8 min on 4 vCPUs (AMD EPYC)."]}}